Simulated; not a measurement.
{"title": "A matched pair for the selective deposition of SiO₂: SiH₂(NEt₂)₂, with BuSH as the inhibitor, on Ru(0001) and on SiO₂", "precursor": "SiH₂(NEt₂)₂ [bis(diethylamino)silane]", "inhibitor": "BuSH [butanethiol]", "co-reactant": "H₂O [water]", "series": ["Selective deposition: SiH₂(NEt₂)₂ [bis(diethylamino)silane], after BuSH [butanethiol], on two surfaces. The first is each member in turn, and the second is amorphous SiO₂ with 4.1 OH per nm²", "Selective deposition: each precursor, after BuSH [butanethiol], on two surfaces. The first is bare Ru(0001), and the second is amorphous SiO₂ with 4.1 OH per nm²"], "method": "Plane-wave PAW DFT, on periodic slabs. Learned potentials quenched any glass and proposed the poses and paths, and r²SCAN+rVV10 refined the lowest, so it gives the structures, bond lengths and charges. The other functionals' energies are single points on those structures, with hybrids only where the slab has a gap. A lower pose or path may exist, and only a few sorts of first reaction were searched. On a layer those were up to three sorts at what is left of the surface, and one attack on the inhibitor.", "known_errors": "Such calculations failed our test of whether they predict a measured selectivity. A kinetic rule, which we fixed beforehand, turned their energies into a call of growth on one surface, on the other, or with no selectivity. It was right for 22 of 50 published cases (44%), where always saying “no selectivity” is right for 25. Of the 25 selective cases it got 6 and had 3 backwards, and it called 9 of the other 25 selective. Where all the functionals agreed it was right for 19 of 38. On 24 further cases it got 11, as does that same guess. This tests the slabs, the energies and that rule together, and says nothing of any one energy's accuracy. The simpler comparisons of rates that are given here weren't tested themselves, and neither they nor the methods' agreement should be read as a forecast of whether or where a film grows. Each surface is one small, ideal patch, which is taken to stay as it is. A rate is that of the most reactive site that was found, however scarce, so a face with few such sites can seem as reactive as one with many. Steps, grain boundaries, dirt, later reactions, the precursor's decomposition in the gas and the growth of nuclei are left out, so a ratio of first steps' rates isn't a film's selectivity. This method's transition states missed our check against measurements: r²SCAN+rVV10 put 18 of 19, mostly of small molecules on silicon and metals, lower against the gas than experiments do, and was off by 0.38 eV on average (76% of their mean size, or 3.7 decades in a rate at 250 °C), and rev-vdW-DF2 by 0.30 eV (59%). A second check judged r²SCAN+rVV10's mean errors by pass marks that we fixed beforehand. Its measurements are mostly of small molecules, and its desorptions mostly of weakly bound ones, near 200 K. The 55 free-energy barriers to desorption from metals were 22% off, mostly too high, which passes, but is no better than guessing one value for all (rev-vdW-DF2 was 30% off, mostly too low, and misses). Without Au and Ag r²SCAN+rVV10's error is 32%, which would miss. The 31 on bare oxides and graphite were 18% off, which passes (rev-vdW-DF2 was 29% off, and misses). The 20 prefactors of desorption were 1.5 decades off, mostly too high, which only just passes, but is no better than guessing one value for all. The 16 free-energy barriers to a first reaction on metals were 26% off, mostly too low, which misses (rev-vdW-DF2 was 26% off, mostly too low, and misses). The 14 free-energy barriers to a layer's decomposition on metals were 51% off, mostly too high, which misses, and is no better than guessing one value for all (rev-vdW-DF2 was 50% off, and misses). The worst was four times too high, in a perfect layer that left its fragments no free site, and 3 more layers gave no value. The 10 chances that a precursor reacts at a collision were 4.2 decades off, too high in 8, which misses, and is no better than guessing one value for all (rev-vdW-DF2 was 4.0 decades off, too high in 8, and misses). About half of those references are our estimates from the dose that saturates a face, whereas the calculation is for its best site. The 12 chances that H₂ or CH₄ reacts at a collision with a metal were 1.6 decades off, too high in 12, which passes (rev-vdW-DF2 was 1.0 decades off, too high in 10, and passes). The 43 full layers' densities were 27% off, which misses. On metals the outcome was right for 42 of 43 molecules that react on heating, and 18 of 27 that leave whole, which misses. Another 5 of its slowest cases hadn't ended. No rate was checked for a precursor of Mo, Ru or Hf, on a native oxide, or for any precursor on a layer. The SiO₂ slab isn't in its lowest form. The values here count from the slab as it was prepared, unless they say otherwise.", "definitions": "Energies are electronic ones, in eV, with no zero-point term. A binding energy, a top and a reaction energy count from the surface and the molecule apart, and are negative where they lie lower. A reaction's top is its highest saddle, or what stands in for one, and its products may lie higher still. Its barrier is that top above the whole molecule's bound state, as it's given. No barrier was searched between that state and the gas or a path's start, so the desorption barrier is taken as the binding's size. A reaction's values are those of the site where its path was followed, and its product may lie lower at another. A table of the fastest reaction's rates takes each method's own fastest at each temperature. But on a layer each reaction's way in from the gas was followed too, and gives the top where it's the harder step. A layer's loss counts from the intact layer, with any co-reactant apart. It's that of one of the better-held molecules, so a weaker one may go sooner, and the last ones later. A method that has no value for it is given r²SCAN+rVV10's in the fates. Those and the uptakes are a freshly dosed layer's, before any co-reactant. A star marks what is bound to the surface, and ·H a molecule or ligand that has taken up a hydrogen.", "rates": {"about": "Rates are by transition-state theory, from each named method's energies on r²SCAN+rVV10's structures, with a value for each temperature. The spread is the range of the methods' logarithms. rev-vdW-DF2 and optB88-vdW are close kin, so their agreement shows little. Gases are ideal, with their translation, rigid rotation, symmetry number and spin. Calculated vibrations are r²SCAN+rVV10's harmonic ones, of the whole molecule and of the surface's light atoms that it engages. A small imaginary one counts as real, and any under 50 cm⁻¹ is raised to that. Estimated vibrations come from a rule of ours, which turns a gas's rigid motions into soft vibrations and is fitted to calculated ones, so their prefactors are only typical ones. On 919 calculated states, most of them outside that fit, it misses the free energy's thermal part by 12% on average (about 13-fold in a rate at 280 °C), and by far more with bulky ligands, so it's shifted to match a like calculated state where there is one. For a bulky precursor that is bonded or reacting on an insulator's layer, that shift instead comes from fits of ours to how tightly its structure is held, made on about 4,000 calculated states. With each face left out in turn, they miss those states' thermal part by 5% on average (about threefold in a rate at 250 °C). They're less sure in the most crowded states, and at a top that is no saddle. On a conductor's layer the same fits are used, and are less sure, since they were made on insulators. They're corrected there by half of their mean miss on the clean face, for that precursor or else for others. Every site is taken to cover 0.2 nm², to match the calculated one, to ignore its neighbours and to trap each molecule that strikes it while it's empty. Desorption follows from that by detailed balance. “At once” marks a constant over kT/h, about 10¹³ s⁻¹, where this theory fails and no spread is given. A reaction's rate is how fast an unreacted site is converted for good, if that were its only reaction. A product can fall back until its by-product leaves, or until a further step uses it up, which is assumed to take a second. Only the time that a site spends unreacted is counted, so a rate can exceed that step's. A reaction with no barrier, whose product lies below the bound molecule, is taken straight from the gas, with no wait as that molecule, so its rate is an upper limit. A layer's group that leaves as a molecule counts as lost only once it's in the gas. An H atom that splits off an arriving molecule on a metal is assumed not to return. The rate includes the wait for a molecule, so it can't exceed the collisions, and methods that all reach that limit may still differ on the barrier. Tunnelling, other conformers and a weakly bound molecule's free gliding are left out, so the spread isn't the whole error. These are single steps on an ideal face, and not rates of growth.", "celsius": [150, 250, 350], "pressures_Pa": {"precursor": 10, "inhibitor": 100, "co-reactant": 100}}, "surfaces": {"Ru(0001)": {"is": "bare Ru(0001)", "work_function_eV": {"r²SCAN+rVV10": 5.14}}, "SiO₂": {"is": "amorphous SiO₂ with 4.1 OH per nm²", "note": "This is one patch of 1.5 nm² of one glass, whose sites differ from each other and from other patches'. It has strained small rings, and hollows about 5 Å deep.", "its_form_here": "These are the values of another form of the surface, 0.02 eV below the prepared one in r²SCAN+rVV10, to which it relaxed once a molecule was taken off.", "slab's_band_edges_from_the_vacuum_eV": {"r²SCAN+rVV10": {"highest_filled": -7.94, "lowest_empty": -1.73}, "HSE06-D3(BJ)": {"highest_filled": -8.88, "lowest_empty": -1.54}}}}, "precursor_on_the_clean_surfaces": {"Ru(0001)": {"cell": "1.57 nm², 100 atoms before the gas, 3×3 k-points and 510 eV", "doubts": ["Some of these results are doubtful; see the notes after them."], "whole_molecule": {"held_by": "no bond or hydrogen bond, going by distances", "shortest_distances_Å": {"its H to the face's Ru": 1.98}, "its_most_stretched_bond": "C–H, by 4%", "bader_charge_of_the_bound_molecule_e": 0.1, "binding_energy_eV": {"r²SCAN+rVV10": -1.57, "rev-vdW-DF2": -1.21, "optB88-vdW": -1.36, "spread": "0.36 eV (23%)"}, "vibrations": "calculated", "desorption": {"log10_prefactor_per_second_at_250_C": 19.3, "log10_rate_constant_per_second": {"r²SCAN+rVV10": [0.1, 3.8, 6.2], "rev-vdW-DF2": [4.3, 7.2, 9.1], "optB88-vdW": [2.6, 5.8, 8.0], "spread": [4.2, 3.4, 2.9]}}}, "fastest_reaction_by_r²SCAN+rVV10_at_250_C": {"equation": "SiH₂(NEt₂)₂ → SiH(NEt₂)₂* + H*", "doubts": ["Some of these results are doubtful; see the notes after them."], "sort": "scission of its Si–H bond", "bader_charge_of_the_gas's_atoms_at_its_end_e": 0.05, "reaction_energy_eV": {"r²SCAN+rVV10": -4.44, "rev-vdW-DF2": -3.83, "optB88-vdW": -3.69, "spread": "0.75 eV (17%)"}, "vibrations": "calculated", "notes_on_the_results": {"doubts": ["No barrier was found on the path to its product, so its rate is an upper limit."]}}, "log10_rate_of_the_fastest_reaction_per_site_per_second": {"r²SCAN+rVV10": [4.3, 4.2, 4.2], "rev-vdW-DF2": [4.3, 4.2, 4.2], "optB88-vdW": [4.3, 4.2, 4.2], "spread": [0.0, 0.0, 0.0]}, "other_reactions": [{"equation": "SiH₂(NEt₂)₂ → C₈H₂₁N₂Si* + H*, by C–H scission", "doubts": ["Some of these results are doubtful; see the notes after them."], "r²SCAN+rVV10": {"reaction_energy_eV": -4.32}, "notes_on_the_results": {"doubts": ["Another proposed path, which might be lower, came to nothing in DFT."]}}], "notes_on_the_results": {"doubts": ["One of its paths starts from a minimum at about -4.3 eV in r²SCAN+rVV10, which lies below the bound molecule but wasn't counted as whole. A molecule that settles there is held more firmly, and may face higher barriers, than is given."]}}, "SiO₂": {"cell": "1.45 nm², 101 atoms before the gas, 1×1 k-points and 540 eV", "whole_molecule": {"held_by": "1 hydrogen bond between its N and the face's H", "shortest_distances_Å": {"its N to the face's H": 1.64}, "its_most_stretched_bond": "Si–N, by 3%", "bader_charge_of_the_bound_molecule_e": 0.12, "binding_energy_eV": {"r²SCAN+rVV10": -1.17, "rev-vdW-DF2": -1.11, "optB88-vdW": -1.46, "HSE06-D3(BJ)": -1.25, "ωB97M-V": -1.16, "spread": "0.35 eV (30%)"}, "vibrations": "calculated", "desorption": {"log10_prefactor_per_second_at_250_C": 19.6, "log10_rate_constant_per_second": {"r²SCAN+rVV10": [6.8, 9.2, 10.9], "rev-vdW-DF2": [7.4, 9.7, 11.3], "optB88-vdW": [3.2, 6.4, 8.5], "HSE06-D3(BJ)": [5.7, 8.4, 10.2], "ωB97M-V": [6.8, 9.3, 10.9], "spread": [4.2, 3.3, 2.8]}}}, "fastest_reaction_by_r²SCAN+rVV10_at_250_C": {"equation": "O–H* + SiH₂(NEt₂)₂ → O–SiH₂(NEt₂)* + HNEt₂", "doubts": ["Some of these results are doubtful; see the notes after them."], "sort": "exchange of its NEt₂ with the face's O–H", "lengths_at_its_top_Å": {"O–H, parting": 1.36, "H–N, forming": 1.03, "Si–O, forming": 2.29}, "barrier_eV": {"r²SCAN+rVV10": 0.17, "rev-vdW-DF2": 0.18, "optB88-vdW": 0.25, "HSE06-D3(BJ)": 0.27, "ωB97M-V": 0.19, "spread": "0.10 eV (59%)"}, "top_eV": {"r²SCAN+rVV10": -1.0, "rev-vdW-DF2": -0.94, "optB88-vdW": -1.21, "HSE06-D3(BJ)": -0.98, "ωB97M-V": -0.97, "spread": "0.27 eV (27%)"}, "reaction_energy_with_the_by_product_in_the_gas_eV": {"r²SCAN+rVV10": -0.92, "rev-vdW-DF2": -0.85, "optB88-vdW": -0.97, "HSE06-D3(BJ)": -0.94, "ωB97M-V": -0.92, "spread": "0.12 eV (13%)"}, "the_same_with_the_product_settled_to_a_lower_form_which_the_rates_do_not_use_eV": {"r²SCAN+rVV10": -1.19, "rev-vdW-DF2": -1.11, "optB88-vdW": -1.37, "HSE06-D3(BJ)": -1.25, "ωB97M-V": -1.25, "spread": "0.26 eV (22%)"}, "desorption_barrier_of_the_by_product_eV": {"r²SCAN+rVV10": 0.46, "rev-vdW-DF2": 0.42, "optB88-vdW": 0.7, "HSE06-D3(BJ)": 0.55, "ωB97M-V": 0.56, "spread": "0.28 eV (61%)"}, "vibrations": "calculated", "log10_prefactor_per_second_at_250_C": 11.1, "notes_on_the_results": {"doubts": ["An approximate top stands in for its transition state, so its rate is rough.", "Its top is a saddle that a separate search of ours found, and wasn't converged again here."]}}, "log10_rate_of_the_fastest_reaction_per_site_per_second": {"r²SCAN+rVV10": [4.3, 3.9, 2.8], "rev-vdW-DF2": [4.3, 3.5, 2.3], "optB88-vdW": [4.3, 4.2, 4.0], "HSE06-D3(BJ)": [4.3, 3.8, 2.7], "ωB97M-V": [4.3, 3.7, 2.6], "spread": [0.0, 0.7, 1.7]}, "other_reactions": [{"equation": "O–H* + SiH₂(NEt₂)₂ → O–SiH(NEt₂)₂* + H₂", "r²SCAN+rVV10": {"reaction_energy_with_the_by_product_in_the_gas_eV": -1.98}}]}}, "inhibitor_on_the_clean_surfaces": {"Ru(0001)": {"cell": "1.01 nm², 64 atoms before the gas, 3×3 k-points and 510 eV", "whole_molecule": {"held_by": "2 bonds between its S and the face's Ru", "shortest_distances_Å": {"its S to the face's Ru": 2.3}, "bader_charge_of_the_bound_molecule_e": -0.01, "binding_energy_eV": {"r²SCAN+rVV10": -2.08, "rev-vdW-DF2": -1.77, "optB88-vdW": -1.71, "spread": "0.37 eV (18%)"}, "vibrations": "calculated", "desorption": {"log10_prefactor_per_second_at_250_C": 18.3, "log10_rate_constant_per_second": {"r²SCAN+rVV10": [-5.8, -1.2, 1.9], "rev-vdW-DF2": [-2.1, 1.8, 4.5], "optB88-vdW": [-1.4, 2.4, 4.9], "spread": [4.4, 3.6, 3.0]}}}, "fastest_reaction_by_r²SCAN+rVV10_at_250_C": {"equation": "BuSH → SBu* + H*, by S–H scission", "sort": "scission of its S–H bond", "lengths_at_its_top_Å": {"S–H, parting": 1.4}, "bader_charge_of_the_gas's_atoms_at_its_end_e": -0.54, "barrier_eV": {"r²SCAN+rVV10": 0.12, "rev-vdW-DF2": 0.13, "optB88-vdW": 0.14, "spread": "0.02 eV (17%)"}, "top_eV": {"r²SCAN+rVV10": -1.96, "rev-vdW-DF2": -1.64, "optB88-vdW": -1.57, "spread": "0.39 eV (20%)"}, "vibrations": "calculated", "log10_prefactor_per_second_at_250_C": 12.3}, "log10_rate_of_the_fastest_reaction_per_site_per_second": {"r²SCAN+rVV10": [5.4, 5.4, 5.3], "rev-vdW-DF2": [5.4, 5.4, 5.3], "optB88-vdW": [5.4, 5.4, 5.3], "spread": [0.0, 0.0, 0.0]}, "other_reactions": [{"equation": "BuSH → C₄H₉S* + H*, by C–H scission", "doubts": ["Some of these results are doubtful; see the notes after them."], "notes_on_the_results": {"doubts": ["Its reaction energy is that of a lower form of the product, to which no way was calculated."]}}]}, "SiO₂": {"cell": "1.45 nm², 101 atoms before the gas, 1×1 k-points and 540 eV", "whole_molecule": {"held_by": "2 hydrogen bonds between its S and the face's H", "shortest_distances_Å": {"its S to the face's H": 2.17}, "bader_charge_of_the_bound_molecule_e": 0.09, "binding_energy_eV": {"r²SCAN+rVV10": -0.94, "rev-vdW-DF2": -0.9, "optB88-vdW": -1.14, "HSE06-D3(BJ)": -1.03, "ωB97M-V": -0.94, "spread": "0.24 eV (26%)"}, "vibrations": "calculated", "desorption": {"log10_prefactor_per_second_at_250_C": 17.4, "log10_rate_constant_per_second": {"r²SCAN+rVV10": [7.6, 9.5, 10.8], "rev-vdW-DF2": [8.1, 9.9, 11.1], "optB88-vdW": [5.2, 7.5, 9.1], "HSE06-D3(BJ)": [6.5, 8.6, 10.0], "ωB97M-V": [7.6, 9.5, 10.8], "spread": [2.9, 2.4, 2.0]}}}, "fastest_reaction_by_r²SCAN+rVV10_at_250_C": {"equation": "OH* + BuSH → SBu* + H₂O", "sort": "condensation of its S–H with the face's O–H group", "lengths_at_its_top_Å": {"S–H, parting": 1.68, "Si–O, parting": 1.74, "H–O, forming": 1.16, "Si–S, forming": 2.47}, "barrier_eV": {"r²SCAN+rVV10": 1.61, "rev-vdW-DF2": 1.58, "optB88-vdW": 1.62, "HSE06-D3(BJ)": 1.64, "ωB97M-V": 1.73, "spread": "0.15 eV (9%)"}, "top_eV": {"r²SCAN+rVV10": 0.67, "rev-vdW-DF2": 0.68, "optB88-vdW": 0.47, "HSE06-D3(BJ)": 0.61, "ωB97M-V": 0.79, "spread": "0.32 eV (48%)"}, "desorption_barrier_of_the_by_product_eV": {"r²SCAN+rVV10": 0.2, "rev-vdW-DF2": 0.06, "optB88-vdW": 0.13, "HSE06-D3(BJ)": 0.06, "ωB97M-V": 0.17, "spread": "0.14 eV (70%)"}, "vibrations": "calculated", "log10_prefactor_per_second_at_250_C": 11.9}, "log10_rate_of_the_fastest_reaction_per_site_per_second": {"r²SCAN+rVV10": [-8.5, -7.0, -5.9], "rev-vdW-DF2": [-8.6, -7.1, -6.0], "optB88-vdW": [-6.6, -5.1, -4.3], "HSE06-D3(BJ)": [-7.8, -6.4, -5.4], "ωB97M-V": [-10.0, -8.1, -6.9], "spread": [3.4, 3.0, 2.6]}, "other_reactions": [{"equation": "BuSH → SBu* + H*, by S–H scission, opening one of the face's Si–O bonds", "notes_on_the_results": {"doubts": ["At 250 °C its product mostly falls back.", "A path with a saddle 0.12 eV lower was passed over, for its poorer product or its other stages."]}}]}}, "inhibitor_layers": {"Ru(0001)": {"form": "a layer of C₄H₉S from BuSH, held by S–Ru bonds (BuSH → C₄H₉S* + ½ H₂)", "molecules_in_the_cell": 9, "molecules_per_nm2": 5.7, "height_Å": 7.7, "bonds_to_the_face": {"S–Ru": {"for_each_molecule": 2.8, "mean_Å": 2.37}}, "share_of_the_face_hidden_from_above": 0.99, "widest_opening_from_above_Å": 0.2, "widest_opening_with_one_missing_Å": 2.3, "energy_of_adding_the_first_eV": {"r²SCAN+rVV10": -2.93, "rev-vdW-DF2": -2.64, "optB88-vdW": -2.6, "spread": "0.33 eV (11%)"}, "loss_by_heat": {"equation": "C₄H₉S* → C₄H₉* + S*", "doubts": ["Some of these results are doubtful; see the notes after them."], "top_eV": {"r²SCAN+rVV10": 0.73, "rev-vdW-DF2": 0.67, "optB88-vdW": 0.7, "spread": "0.06 eV (8%)"}, "reaction_energy_eV": {"r²SCAN+rVV10": 0.16, "rev-vdW-DF2": 0.11, "optB88-vdW": 0.09, "spread": "0.07 eV (44%)"}, "vibrations": "calculated and estimated", "log10_rate_of_crossing_its_top_per_molecule_per_second": {"r²SCAN+rVV10": [4.7, 6.3, 7.4], "rev-vdW-DF2": [5.4, 6.8, 7.8], "optB88-vdW": [5.0, 6.5, 7.6], "spread": [0.7, 0.5, 0.4]}, "notes_on_the_results": {"doubts": ["By r²SCAN+rVV10 at 250 °C its product mostly falls back, so its rate of crossing is an upper limit on its decomposing by this path.", "In C₄H₉S* → C₄H₉* + S* nothing was followed to the gas. Its products were reached by no joined path, and may still lie far above their lowest places. So the molecule may decompose nearly as fast as it crosses that top.", "Its reaction energy is that of a lower form of the product, to which no way was calculated.", "The layer is crowded, in that its weakest molecule gains 1.0 eV less than a lone one in r²SCAN+rVV10. Any one molecule's loss can relieve that, so a fast loss may only thin the layer.", "Some states of C₄H₉S* → C₄H₈ + SH* were found at another of the layer's molecules than its first path, so the atoms that are listed for those may be a bystander's."]}}, "loss_by_H₂O": {"equation": "C₄H₉S* + H₂O → BuSH + OH*", "doubts": ["Some of these results are doubtful; see the notes after them."], "top_eV": {"r²SCAN+rVV10": 0.91, "rev-vdW-DF2": 0.99, "optB88-vdW": 0.92, "spread": "0.08 eV (9%)"}, "note": "In r²SCAN+rVV10 its top is crossed far faster than this, and the rate is set by the escape of what leaves.", "reaction_energy_with_the_by_product_adsorbed_eV": {"r²SCAN+rVV10": 0.85, "rev-vdW-DF2": 0.96, "optB88-vdW": 0.89, "spread": "0.11 eV (13%)"}, "reaction_energy_with_the_by_product_in_the_gas_eV": {"r²SCAN+rVV10": 2.14, "rev-vdW-DF2": 2.06, "optB88-vdW": 2.19, "spread": "0.13 eV (6%)"}, "the_same_with_the_product_settled_to_a_lower_form_which_the_rates_do_not_use_eV": {"r²SCAN+rVV10": 1.51, "rev-vdW-DF2": 1.43, "optB88-vdW": 1.52, "spread": "0.09 eV (6%)"}, "vibrations": "calculated", "notes_on_the_results": {"doubts": ["A stretch of its way has no located saddle, and a higher one may lie there.", "The layer is crowded, in that its weakest molecule gains 1.0 eV less than a lone one in r²SCAN+rVV10. Any one molecule's loss can relieve that, so a fast loss may only thin the layer."]}}}, "SiO₂": {"form": "a layer of C₄H₉S from BuSH, held by S–Si bonds, in place of some of the face's OH (BuSH + OH* → C₄H₉S* + H₂O)", "molecules_in_the_cell": 5, "molecules_per_nm2": 3.4, "height_Å": 3.5, "bonds_to_the_face": {"S–Si": {"for_each_molecule": 1.0, "mean_Å": 2.11}}, "share_of_the_face_hidden_from_above": 0.94, "widest_opening_from_above_Å": 1.6, "widest_opening_with_one_missing_Å": 2.4, "face's_protons_left_in_the_cell": {"O–H": 1}, "energy_of_adding_the_first_eV": {"r²SCAN+rVV10": 0.24, "rev-vdW-DF2": 0.19, "optB88-vdW": 0.06, "HSE06-D3(BJ)": 0.06, "ωB97M-V": 0.2, "spread": "0.18 eV (75%)"}, "notes_on_the_results": {"doubts": ["By r²SCAN+rVV10 this form wouldn't be taken up in 100 s at 100 Pa and then stay for a second, between 100 and 300 °C, so the layer may not form.", "At 200 °C, with the inhibitor at 100 Pa and what it gives off at 0.1 Pa, this layer's free energy is about 1.7 eV a cell above that of the clean face, by r²SCAN+rVV10 and a lone molecule's thermal terms. So it would fill only with more of the inhibitor, or less of that gas."]}}}, "precursor_on_a_full_layer": {"Ru(0001)": {"note": "These take the layer as given, though r²SCAN+rVV10 doesn't show it to stay at 150 or 250 or 350 °C.", "cell": "1.57 nm², with 226 atoms in the slab and its layer, 2×2 k-points and a cutoff of 510 eV", "whole_molecule": {"held_by": "no bond or hydrogen bond, going by distances", "shortest_distances_Å": {"its H to an inhibitor's H": 2.18}, "height_of_its_Si_above_the_undisturbed_layer's_highest_heavy_atom_Å": 3.6, "bader_charge_of_the_bound_molecule_e": 0.01, "binding_energy_eV": {"r²SCAN+rVV10": -0.61, "rev-vdW-DF2": -0.53, "optB88-vdW": -0.81, "spread": "0.28 eV (46%)"}, "vibrations": "estimated", "desorption": {"log10_rate_constant_per_second": {"r²SCAN+rVV10": ["at once", "at once", "at once"], "rev-vdW-DF2": ["at once", "at once", "at once"], "optB88-vdW": [10.5, 12.2, "at once"]}}}, "fastest_reaction_by_r²SCAN+rVV10_at_250_C": {"equation": "SiH₂(NEt₂)₂ → C₈H₂₁N₂Si* + H*, by C–H scission", "doubts": ["Its way in between the inhibitors wasn't followed all the way from the gas, and may have a higher point.", "Some of these results are doubtful; see the notes after them."], "sort": "scission of one of its C–H bonds", "lengths_at_its_top_Å": {"C–H, parting": 1.65}, "barrier_eV": {"r²SCAN+rVV10": 2.86, "rev-vdW-DF2": 3.22, "optB88-vdW": 3.22, "spread": "0.36 eV (13%)"}, "top_eV": {"r²SCAN+rVV10": 2.25, "rev-vdW-DF2": 2.69, "optB88-vdW": 2.4, "spread": "0.44 eV (20%)"}, "reaction_energy_eV": {"r²SCAN+rVV10": 1.87, "rev-vdW-DF2": 2.36, "optB88-vdW": 2.07, "spread": "0.49 eV (26%)"}, "vibrations": "estimated", "log10_prefactor_per_second_at_250_C": 9.3, "notes_on_the_results": {"doubts": ["By r²SCAN+rVV10 at 250 °C its H could return within a second, so its rate holds only if that H is carried off.", "Its saddle wasn't followed down to the reactants and the products.", "The search moved inhibitors by up to 2.1 Å across the face, and the energies include that. No barrier to those moves was calculated, so the layer may block more than this shows."]}}, "log10_rate_of_the_fastest_reaction_per_site_per_second": {"r²SCAN+rVV10": [-31.6, -26.6, -23.2], "rev-vdW-DF2": [-36.7, -30.8, -26.7], "optB88-vdW": [-33.3, -28.1, -24.4], "spread": [5.1, 4.2, 3.5]}}, "SiO₂": "It wasn't calculated, since this layer isn't shown to stay at any of these temperatures, by any of the methods."}, "precursor_on_a_layer_with_one_molecule_missing": {"Ru(0001)": {"note": "These take the layer as given, though r²SCAN+rVV10 doesn't show it to stay at 150 or 250 or 350 °C.", "cell": "1.57 nm², with 212 atoms in the slab and its layer, 2×2 k-points and a cutoff of 510 eV", "whole_molecule": {"held_by": "no bond or hydrogen bond, going by distances", "shortest_distances_Å": {"its Si to an inhibitor's H": 3.05}, "height_of_its_Si_above_the_undisturbed_layer's_highest_heavy_atom_Å": 1.3, "bader_charge_of_the_bound_molecule_e": 0.01, "binding_energy_eV": {"r²SCAN+rVV10": -0.63, "rev-vdW-DF2": -0.59, "optB88-vdW": -0.91, "spread": "0.32 eV (51%)"}, "vibrations": "estimated", "desorption": {"log10_rate_constant_per_second": {"r²SCAN+rVV10": [12.7, "at once", "at once"], "rev-vdW-DF2": ["at once", "at once", "at once"], "optB88-vdW": [9.4, 11.3, 12.5]}}}, "fastest_reaction_by_r²SCAN+rVV10_at_250_C": {"equation": "SiH₂(NEt₂)₂ → SiH(NEt₂)₂* + H*", "doubts": ["Some of these results are doubtful; see the notes after them."], "sort": "scission of its Si–H bond", "lengths_at_its_top_Å": {"Si–H, parting": 2.1}, "barrier_eV": {"r²SCAN+rVV10": 0.91, "rev-vdW-DF2": 1.5, "optB88-vdW": 1.67, "spread": "0.76 eV (84%)"}, "top_eV": {"r²SCAN+rVV10": 0.28, "rev-vdW-DF2": 0.91, "optB88-vdW": 0.76, "spread": "0.63 eV (225%)"}, "reaction_energy_eV": {"r²SCAN+rVV10": 0.06, "rev-vdW-DF2": 0.7, "optB88-vdW": 0.56, "spread": "0.64 eV"}, "vibrations": "estimated", "log10_prefactor_per_second_at_250_C": 8.5, "notes_on_the_results": {"doubts": ["By r²SCAN+rVV10 at 250 °C its H could return within a second, so its rate holds only if that H is carried off.", "Its saddle wasn't followed down to the reactants and the products."]}}, "log10_rate_of_the_fastest_reaction_per_site_per_second": {"r²SCAN+rVV10": [-9.8, -9.2, -8.7], "rev-vdW-DF2": [-14.4, -12.7, -11.5], "optB88-vdW": [-10.8, -9.8, -9.1], "spread": [4.6, 3.5, 2.8]}, "other_reactions": [{"equation": "SiH₂(NEt₂)₂ → C₈H₂₁N₂Si* + H*, by C–H scission", "doubts": ["Some of these results are doubtful; see the notes after them."], "r²SCAN+rVV10": {"reaction_energy_eV": -0.02}, "notes_on_the_results": {"doubts": ["Its saddle wasn't followed down to the reactants and the products."]}}]}, "SiO₂": "It wasn't calculated, since this layer isn't shown to stay at any of these temperatures, by any of the methods."}, "comparison": {"about": "These are calculated steps on ideal slabs, and no forecast of whether or where a film grows, even where the methods agree. A rule that we built on such steps called 22 of 50 published cases of selective deposition rightly (44%), where always saying “no selectivity” gets 25. What follows comes from the same states as the rates above. The precursor's uptake is how often an empty site gains it for at least a second. Where the bound molecule stays that long, every collision is assumed to count, less any that a calculated saddle before that state turns back. Otherwise it's the collisions times the chance of its likeliest reaction that leaves its central atom there. It has a range where a product can fall back or carry that atom off, or where the whole molecule, if it ignored its neighbours, would fill most sites but leaves within a second, as the further step that uses that state up takes a second or no time. Where r²SCAN+rVV10 has a by-product leave within that second, its calculated exit is the further step, and gives no range. By our own criterion the inhibitor stays where a lone molecule takes the layer's form within 100 s at 100 Pa, and then can't return to the gas within a second. A form that loses an H to a metal, or an acidic one to a bare metallic nitride's N or a metal's adsorbed O (whose hop to the metal is assumed), stays instead unless it's over 0.2 eV uphill in free energy, with that H adsorbed or gone as H₂ at 0.1 Pa, and always where we lack the H's energy. The layer is then taken to be complete, unless heat removes one of its molecules, or takes one over the top of a scission on a metal (other than a β hydrogen's), within a second, which may only thin it, and the precursor then has no rate. Nor has it where a form that wouldn't last crosses such a top, or loses one of two fragments other than H, sooner than it returns to the gas. Otherwise, where no form stays the surface is taken to be clean, though a few molecules may still break there, and where only another form does, whose layer wasn't calculated, the precursor has no rate. A layer is full by our own cut-off on what a further molecule gains, and a missing molecule's site is as it was before the inhibitor came. Further bonds, cross-links and reactions of a molecule's leftover ligands are left out, and only a few sorts of loss were searched. A form that has given off a by-product is assumed not to return, though on a hydroxylated oxide it might, by taking a neighbouring OH's proton.", "the_inhibitor's_fate": {"Ru(0001)": {"r²SCAN+rVV10": ["thins or decomposes", "thins or decomposes", "thins or decomposes"], "rev-vdW-DF2": ["thins or decomposes", "thins or decomposes", "thins or decomposes"], "optB88-vdW": ["thins or decomposes", "thins or decomposes", "thins or decomposes"]}, "SiO₂": {"r²SCAN+rVV10": ["reacts too slowly to stay", "reacts too slowly to stay", "reacts too slowly to stay"], "rev-vdW-DF2": ["reacts too slowly to stay", "reacts too slowly to stay", "reacts too slowly to stay"], "optB88-vdW": ["reacts too slowly to stay", "reacts too slowly to stay", "reacts too slowly to stay"], "HSE06-D3(BJ)": ["reacts too slowly to stay", "reacts too slowly to stay", "reacts too slowly to stay"], "ωB97M-V": ["reacts too slowly to stay", "reacts too slowly to stay", "reacts too slowly to stay"]}}, "log10_of_the_precursor's_uptake_on_Ru(0001)_over_that_on_SiO₂": {"without the inhibitor": {"r²SCAN+rVV10": [0.0, 0.3, 1.4], "rev-vdW-DF2": [0.0, 0.7, 1.9], "optB88-vdW": [0.0, 0.0, 0.2], "spread": [0.0, 0.7, 1.7]}}, "at_250_C": {"the inhibitor": "By r²SCAN+rVV10, on Ru(0001) the inhibitor thins or decomposes, and on SiO₂ it reacts too slowly to stay. On Ru(0001) heat breaks up a better-held molecule of the layer in very roughly 10^-6 s (C₄H₉S* → C₄H₉* + S*, +0.2 eV), though its fragments may rejoin. What that leaves can differ from the calculated gap.", "without the inhibitor": "By r²SCAN+rVV10, on Ru(0001) the precursor is taken up by reacting (SiH₂(NEt₂)₂ → SiH(NEt₂)₂* + H*), at about 10^4 s⁻¹. On Ru(0001) DFT didn't search for a barrier on the way to that path's start, so the rate may be too high. On SiO₂ the precursor is taken up by reacting (O–H* + SiH₂(NEt₂)₂ → O–SiH₂(NEt₂)* + HNEt₂), at very roughly 10^4 s⁻¹. On SiO₂ the top is approximate, so the rate is rough. On SiO₂ part of that reaction's way has no calculated top, so the rate may be too high. Its calculated uptake is within tenfold on the two by all 3 methods. It's over 1 s⁻¹ on both by all 3 methods."}}, "run_times": {"about": "Measured hours of all the calculations that this pair draws on, most of which other records share. A card is a GPU.", "programs": ["dft", "dft", "PET-MAD-S 1.6.0", "dft-python", "simple-dftd3 1.7"], "r²SCAN+rVV10": {"core_hours": 2793.92}, "rev-vdW-DF2": {"core_hours": 321.53}, "optB88-vdW": {"core_hours": 362.78}, "HSE06-D3(BJ)": {"core_hours": 2.54, "card_hours": 0.15}, "ωB97M-V": {"core_hours": 5.57, "card_hours": 0.26}, "searches, and other runs": {"core_hours": 927.92, "card_hours": 0.32}}}